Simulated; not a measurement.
{"material": "amorphous Si₅₆C₃₁H₇O₆ at 2.171 g/cm³", "nominal_atomic_percent": {"C": 31.0, "H": 7.0, "O": 6.0, "Si": 56.0}, "how_its_cells_were_made": "Learned potentials (NEPs) cooled 6 melts of about 105 atoms (starting temperature 3100 to 3600 K) at 6.9 to 110 K/ps, at the stated density. Of several coolings of each, the amorphous one of lowest energy was annealed by the learned potential PET-MAD. The amorphous ones were 5 from the NEP fitted to PBEsol. VASP, in r²SCAN+rVV10 without spin, then relaxed each glass's atoms at 0 K. Springs hindered gas molecules from forming while it was hot, and O from bonding to C or H. The density is an input. So fast a quench leaves far more dangling bonds than a real film has, and the composition may really crystallise or unmix.", "remarks": ["Some of these results are doubtful; see the notes after them."], "cell": "Number 1 of 5. One cell's values scatter about the glass's.", "atoms_in_the_cell": {"C": 33, "H": 8, "O": 6, "Si": 60}, "structure": {"method": "A learned potential's quench, last relaxed in r²SCAN+rVV10 by our DFT code.", "cubic_cell_side_angstrom": 11.868, "positions_angstrom": {"C": [[7.53, 9.9, 11.8], [1.59, 2.14, 6.96], [10.18, 7.96, 11.59], [6.16, 5.97, 3.19], [4.42, 7.76, 5.27], [3.7, 7.85, 8.24], [9.18, 5.12, 11.03], [11.21, 6.43, 9.21], [11.77, 4.99, 0.04], [2.23, 6.34, 10.33], [0.92, 3.67, 9.43], [10.13, 3.67, 8.45], [7.47, 3.19, 10.05], [0.86, 2.99, 4.13], [3.31, 4.89, 4.73], [2.12, 9.71, 6.51], [8.54, 6.22, 1.89], [8.72, 1.19, 7.81], [9.11, 8.9, 9.08], [5.95, 5.34, 6.17], [8.27, 5.97, 8.37], [6.64, 7.9, 7.63], [3.36, 2.88, 2.9], [5.91, 2.86, 7.47], [3.23, 4.76, 7.76], [10.35, 7.72, 6.59], [10.28, 6.05, 4.42], [3.94, 0.32, 6.96], [8.41, 3.56, 5.76], [1.57, 7.09, 5.95], [5.41, 5.5, 9.33], [0.38, 4.83, 6.56], [7.22, 7.39, 10.89]], "H": [[4.85, 3.38, 11.11], [2.47, 3.95, 11.74], [4.82, 10.87, 4.65], [2.25, 8.86, 3.8], [10.71, 1.9, 2.46], [9.05, 0.22, 5.22], [6.82, 10.39, 8.74], [5.33, 9.94, 6.79]], "O": [[6.63, 0.17, 6.04], [6.43, 5.1, 0.21], [8.37, 10.25, 6.76], [3.54, 2.23, 9.01], [5.94, 0.87, 9.09], [10.82, 2.28, 6.11]], "Si": [[6.58, 3.56, 5.82], [7.53, 7.44, 3.05], [4.75, 1.53, 8.12], [5.18, 5.63, 1.6], [2.25, 5.38, 6.25], [4.66, 3.28, 1.73], [1.93, 8.13, 7.53], [7.68, 9.41, 8.02], [3.91, 9.25, 9.6], [6.8, 6.77, 9.19], [11.12, 3.17, 3.14], [2.33, 3.17, 8.34], [9.36, 4.28, 4.38], [1.46, 4.68, 10.92], [8.74, 4.47, 9.36], [8.06, 9.72, 1.8], [5.2, 11.26, 6.02], [10.36, 8.66, 1.47], [7.69, 4.77, 2.86], [10.36, 6.51, 2.59], [8.22, 0.0, 6.42], [5.13, 4.56, 7.67], [3.05, 7.76, 11.24], [7.92, 6.04, 0.12], [4.91, 6.08, 4.76], [6.97, 2.58, 1.9], [11.61, 6.45, 5.77], [4.39, 7.85, 1.18], [11.1, 9.43, 6.86], [4.97, 8.06, 6.92], [10.65, 6.24, 11.01], [10.26, 3.69, 11.64], [3.6, 6.12, 9.03], [9.47, 2.73, 6.96], [11.68, 9.1, 11.11], [2.69, 8.39, 5.14], [8.6, 8.63, 10.83], [0.38, 3.08, 5.91], [6.87, 0.1, 2.36], [0.86, 7.5, 9.54], [10.41, 0.57, 8.75], [10.61, 10.08, 9.14], [2.67, 10.99, 7.79], [9.0, 7.18, 5.2], [11.64, 4.77, 8.33], [7.13, 1.98, 8.66], [4.25, 3.18, 4.68], [8.14, 2.27, 11.68], [7.43, 6.34, 6.71], [9.74, 7.23, 8.33], [2.1, 4.25, 3.37], [5.95, 8.71, 11.4], [11.14, 2.64, 9.72], [3.0, 1.55, 5.86], [0.67, 10.78, 5.58], [2.11, 1.59, 3.65], [0.68, 0.49, 7.43], [5.96, 4.23, 10.59], [7.52, 11.79, 0.23], [0.13, 4.99, 1.89]]}}, "density": {"method": "It's an input.", "g_per_cm3": 2.17}, "pressure": {"method": "The static pressure at that density, in r²SCAN+rVV10 by our DFT code.", "known_error": "It was within 1.5 GPa of VASP's in 19 films. It depends on the quench, and isn't a prediction of a deposited film's stress.", "gpa": -3.8}, "thermal_conductivity": {"method": "Calculated by the harmonic theory of Allen and Feldman, in r²SCAN+rVV10 without spin, by our plane-wave PAW DFT code. That relaxed the cell's atoms again at its volume, to 0.003 eV/Å, and found its force constants by perturbation theory, at 500 eV and the k-point (¼, ¼, ¼). They were interpolated to 4×4×4 wavevectors. The long-ranged forces of the Born charges are left out in this cell, where the filled and empty levels at that k-point, which may be a defect's, lie within 0.5 eV, and the levels there are smeared by 0.05 eV. A mode's diffusivity sums its couplings to the others by the heat flux, and we gave that sum's delta function a Gaussian's standard deviation of 1.4 meV, which is four spacings of the lower half of the modes. The modes have Bose–Einstein statistics, and the structure is frozen at every temperature. Anharmonicity, the long free paths of sound waves, any electrons' heat and a film's interfaces are left out.", "known_error": "It failed its check, and can read far too low. For 17 films of silicon nitride, silicon and carbon at room temperature, it gave a median 0.7 of the measured value, and 0.4 to 1.0 for eight in ten. It told them apart no better than one constant does. Hydrogenated silicon came out at a third of the measured value, and a bulk diamond-like carbon at under a tenth. Three carbon films read 0.8 to 1.5 at room temperature, and 0.4 to 0.9 at 100 K.", "cautions": ["Some of these results are doubtful; see the notes after them."], "at_300_k_w_per_m_k": 0.635, "along_x_y_and_z_at_300_k_w_per_m_k": [0.816, 0.594, 0.494], "by_temperature_w_per_m_k": {"100 K": 0.312, "150 K": 0.449, "200 K": 0.537, "250 K": 0.595, "300 K": 0.635, "400 K": 0.683, "500 K": 0.71, "600 K": 0.725}, "notes_on_the_results": {"cautions": ["In this cell, halving or doubling the Gaussian changes the value at 100 K by 12%."]}}, "notes_on_the_results": {"remarks": ["1 of the 6 melts ended with crystallites or stacked layers, and is left out.", "The cells that count have small voids, as 4% of their volume lies over 2.5 Å from any atom."]}, "run_times": ["r²SCAN+rVV10 relaxation, perturbation theory and Allen–Feldman sums in our DFT code (107 atoms): 694 s on 16 vCPUs (AMD EPYC)."]}